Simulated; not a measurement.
{"formula": "TaNi14Zn", "space_group": "P4/mmm", "property": "relaxed structure and formation energy", "method": {"name": "r²SCAN", "program": "dft", "known_error": "On magnetic metals in our tests, it missed measured formation enthalpies by 0.08 eV per atom and volumes by 2% on average. Its competing phases and elements may have used any of our builds. Put on one zero, their energies agreed within 0.13 meV per atom in nine of ten, but about one magnetic run in fifty ended in another state."}, "notes": ["A learned potential took the relaxation's first steps, and DFT finished it. No distortion of lower symmetry was looked for, except any that an order of spins or orbitals brings, so the crystal may be unstable against one.", "The values with spin–orbit coupling rest on a further run, with no atom moved and the spins started along c. All the others leave it out.", "The hull is built from a list of measured and predicted phases of these elements, in the same method. Most of those were relaxed by a learned potential and then loosely by DFT, which in a few left the potential's cell as it was.", "In our tests the cohesive energies of 22 transition metals missed by 0.4 eV per atom on average, and a compound carries its elements' errors in proportion.", "The states at the Fermi level are averaged over about 0.1 eV.", "A label such as Ni1 counts that element's sites, in the structure's order.", "The formation energy is relative to bcc Ta, ferromagnetic fcc Ni and hcp Zn.", "Our list of phases has no other structure of this formula, so none was compared.", "r²SCAN can give a metal moments that are too large, or that the real one lacks, and can choose the wrong order."], "structure": {"cell": {"a": 5.004, "c": 7.057}, "sites": [["Ta", "1a", 0, 0, 0], ["Ni", "1b", 0, 0, 0.5], ["Ni", "1d", 0.5, 0.5, 0.5], ["Ni", "2e", 0, 0.5, 0.5], ["Ni", "2f", 0, 0.5, 0], ["Ni", "8r", 0.2513, 0.2513, 0.2581], ["Zn", "1c", 0.5, 0.5, 0]], "relaxed_in": "r²SCAN", "before_relaxation": {"source": "a calculated one from the Alexandria database", "space_group": "P4/mmm", "cell": {"a": 5.068, "c": 7.117}, "sites": [["Ta", "1a", 0, 0, 0], ["Ni", "1b", 0, 0, 0.5], ["Ni", "1d", 0.5, 0.5, 0.5], ["Ni", "2e", 0, 0.5, 0.5], ["Ni", "2f", 0, 0.5, 0], ["Ni", "8r", 0.251, 0.251, 0.2575], ["Zn", "1c", 0.5, 0.5, 0]]}}, "values": {"formation_energy_eV_per_atom": -0.081, "energy_above_hull_meV_per_atom": 54, "cohesive_energy_eV_per_atom": 4.74, "band_gap_eV": 0.0, "states_at_fermi_level_per_eV_per_atom": 0.98, "unenhanced_sommerfeld_coefficient_mJ_per_K2_per_mol_of_atoms": 2.32, "density_g_per_cm3": 10.04, "volume_Å3_per_atom": 11.04, "magnetic_order": "ferromagnetic", "kind_of_order_is_decided_in_this_method": true, "net_moment_μB_per_formula_unit": 7.1, "formation_energy_with_spin_orbit_eV_per_atom": -0.082, "band_gap_with_spin_orbit_eV": 0.0, "states_at_fermi_level_with_spin_orbit_per_eV_per_atom": 0.99, "dimensions_of_bonding": 3, "is_polar": false, "nearest_neighbours_Å": {"Ni–Ni": 2.45, "Ni–Zn": 2.5, "Ta–Ni": 2.5}, "neighbours": {"Ta": "12 Ni (4 at 2.50 and 8 at 2.55 Å) [cuboctahedron]", "Ni1, Ni2 and Ni3": "12 Ni at 2.45 to 2.50 Å [cuboctahedron]", "Ni4": "2 Ta at 2.50 Å, 2 Zn at 2.50 Å and 8 Ni at 2.54 Å [cuboctahedron]", "Ni5": "10 Ni at 2.45 to 2.54 Å, 1 Zn at 2.53 Å and 1 Ta at 2.55 Å [cuboctahedron]", "Zn": "12 Ni (4 at 2.50 and 8 at 2.53 Å) [cuboctahedron]"}, "shortest_distances_of_other_pairs_Å": {"Ta–Zn": 3.54}, "lowest_mixture_of_other_formulas": [{"formula": "TaNi6Zn", "space_group": "P4/mmm", "share_of_atoms": 0.5, "formation_energy_eV_per_atom": -0.268, "structure_is_by_analogy": true}, {"formula": "Ni", "share_of_atoms": 0.5}], "energy_above_that_mixture_meV_per_atom": 54}, "run_times": {"relaxation_and_ground_state": ["The learned potential PET-OMat, first guess at the structure, which DFT may not use (16 atoms): 9 s on 4 vCPUs (AMD EPYC).", "r²SCAN single point, 11 runs (16 atoms): from 19 s (256 k-points, light settings) to 75 s (256 k-points, spin-polarised, light settings) on 4 vCPUs (Intel Xeon), summing to 9.2 min.", "r²SCAN single point, 5 runs: from 24 s (16 atoms, 1,210 k-points) to 2.7 min (32 atoms, 588 k-points, spin-polarised) on 16 vCPUs, summing to 6.0 min.", "r²SCAN relaxation, 3 runs: from 21 s (16 atoms, 216 k-points, 6 steps) to 4.3 min (32 atoms, 588 k-points, spin-polarised, 4 steps) on 16 vCPUs (Intel Xeon), summing to 5.2 min.", "r²SCAN single point with band energies (16 atoms, 1,176 k-points, bands at 144 k-points, spin-polarised): 94 s on 16 vCPUs (Intel Xeon).", "r²SCAN single point with density of states (16 atoms, 108 k-points, 864-point k-mesh for the density of states, spin-polarised): 42 s on 16 vCPUs (Intel Xeon).", "r²SCAN+SOC single point with density of states (16 atoms, 108 k-points, 864-point k-mesh for the density of states): 95 s on 16 vCPUs (Intel Xeon).", "Together these used 4.6 vCPU-hours."]}}